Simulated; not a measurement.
{"formula": "CuAsS", "space_group": "Pnma", "property": "core-level shift in X-ray photoemission", "of": {"line": "Cu 2p", "reference": "copper, in space group 225"}, "method": {"name": "r²SCAN without spin–orbit coupling, with a core electron lifted to the Fermi level on one atom in a supercell of 48 atoms, and the valence electrons relaxed (ΔSCF). Our own script subtracts the reference crystal's result", "program": "VASP 6.6.1", "known_error": "In our tests on 43 lines of metals it missed the measured shifts by 0.3 eV on average, and Pd's and Pt's in intermetallics were about 0.6 too high."}, "notes": ["A positive shift is a higher binding energy than the reference's. The initial-state part is from the level's depth in the ground state, and the screening part is positive where the hole is screened less well than in the reference. Satellites, vibrations and surfaces are left out.", "The level's depth is from the crystal's own cell, and the screening part from two runs of the supercell with the same settings, with the hole and without. There the hole's atom is a species of its own, and the others may have softer PAW files.", "The reference was calculated at its measured structure.", "The remaining notes are on the crystal's structure and ground state.", "r²SCAN puts Cu's and Ag's filled d levels too high, so such a compound's gap is typically 0.6 to 1.1 eV too narrow, and can close."], "caution": "Some of these results are doubtful; see the notes after them.", "values": {"binding_energy_from_the_fermi_level_eV": 933.07, "binding_energy_shift_eV": 0.37, "initial_state_part_eV": -0.24, "screening_part_eV": 0.61, "counted_from": "the Fermi level", "reference_counted_from": "the Fermi level"}, "structure": {"cell": {"a": 11.34, "b": 3.77, "c": 5.41}, "sites": [["Cu", "4c", 0.1741, 0.25, 0.0672], ["As", "4c", 0.0134, 0.25, 0.3487], ["S", "4c", 0.3318, 0.25, 0.3273]], "relaxed_in": "r²SCAN", "starting_structure": "a measured one from the Crystallography Open Database"}, "ground_state": {"method": "r²SCAN", "program": "our DFT code", "energy_above_hull_meV_per_atom": 0, "magnetic_order": "none"}, "notes_on_the_results": {"notes": ["The supercell has few carriers with which to screen the hole, and its Fermi level rises by 0.2 eV, so the energy may be too high by up to that much."]}, "run_times": {"this_property": ["VASP, r²SCAN ground state with its core levels, 2 runs: 18 s (1 atom, 26×26×26 k-mesh) and 2.4 min (12 atoms, 378 k-points) on 16 vCPUs (AMD EPYC).", "VASP, r²SCAN ΔSCF core-level binding energy from a ground state and a core-hole run, 2 runs: 3.9 min (27 atoms, 4×4×4 k-mesh) and 34 min (48 atoms, 36 k-points) on 16 vCPUs.", "Together these used 11 vCPU-hours.", "Its runs, timed or not, include those on its reference."]}}